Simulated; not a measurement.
{"formula": "Sr6FeRu2O12", "space_group": "C2/m", "property": "a calculation that gave no result", "of": {"calculation": "a sum over the Fermi surface"}, "method": {"name": "a sum over the Fermi surface, for the crystal as relaxed in r²SCAN+U (U = 2.5 eV on Fe)", "program": "dft"}, "notes": ["The remaining notes are on the crystal's structure and ground state.", "r²SCAN+U can choose the wrong magnetic order, or give one to a crystal that really has none."], "caution": "The crystal's structure or ground state is in some doubt; see the notes after the results.", "structure": {"cell": {"a": 16.671, "b": 5.555, "c": 6.84, "beta": 113.97}, "sites": [["Sr", "4i", 0.1157, 0, 0.7113], ["Sr", "4i", 0.2109, 0, 0.2867], ["Sr", "4i", 0.4521, 0, 0.7142], ["Fe", "2a", 0, 0, 0], ["Ru", "4i", 0.3337, 0, 0.0005], ["O", "4e", 0.25, 0.25, 0], ["O", "4i", 0.0546, 0, 0.3237], ["O", "4i", 0.2801, 0, 0.6816], ["O", "4i", 0.3857, 0, 0.3179], ["O", "8j", 0.0841, 0.254, -0.0003]], "relaxed_in": "r²SCAN+U (U = 2.5 eV on Fe)", "starting_structure": "a guess, made by putting other elements into another crystal's structure, and relaxing or resizing it with learned potentials"}, "ground_state": {"method": "r²SCAN+U", "program": "dft", "energy_above_hull_meV_per_atom": 0, "magnetic_order": "ferromagnetic", "kind_of_order_is_decided_in_this_method": false}, "notes_on_the_results": {"notes": ["The sums over the Fermi surface didn't settle. Its pockets are too small for the densest k-meshes that were used.", "The remaining notes are on the crystal's structure and ground state.", "The magnetic order is undecided, since the lowest states are too close to rank with confidence.", "The crystal comes out as a metal with its U, which suits insulators: a U favours moments, and an order of charges or orbitals that would open a gap can be missed.", "The ground state leaves out spin–orbit coupling, which is strong on Ru, and can change or remove the moments, and with them the order and any gap."]}, "run_times": {"this_calculation": ["r²SCAN+U single point with band energies, 40 runs (21 atoms, 320 k-points, spin-polarised): from 38 s (bands at 70 k-points) to 2.2 min (bands at 535 k-points) on 16 vCPUs (AMD EPYC), summing to 64 min.", "BoltzTraP2, band interpolation and Boltzmann transport, 4 runs (21 atoms, 4 bands): from 2 s (70 irreducible k-points) to 9 s (1,566 irreducible k-points) on 4 vCPUs (Intel Xeon), summing to 16 s.", "BoltzTraP2, band interpolation and Boltzmann transport, 2 runs (21 atoms, 4 bands): 50 s (4,734 irreducible k-points) and 10 min (13,394 irreducible k-points) on 32 vCPUs (Intel Xeon).", "Together these used 23 vCPU-hours."]}}